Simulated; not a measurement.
{"material": "amorphous In₁₆Ge₁₂Te₇₂", "family": "selector and phase-change alloys", "design": {"base": "Te", "second": "In", "second_percent": 16, "third": "Ge", "third_percent": 12, "fourth": null, "fourth_percent": 0}, "nominal_atomic_percent": {"Ge": 12.0, "In": 16.0, "Te": 72.0}, "method": "One cell of this glass, which learned potentials quenched from the melt and DFT then relaxed. One cell's values scatter about the glass's. The melts were cooled under a load, which was chosen to bring six trial glasses near their measured densities. So fast a quench leaves more disorder than a real glass has, and the composition may really crystallise or unmix. VASP then calculated the cells in r²SCAN+rVV10 at one k-point, without spin. A cell counts as relaxed if no force is over 0.15 eV/Å. A learned potential proposes how the ions follow a strain or a field, and directions in which it slides are pinned. That can leave one cell's modulus a fifth too high. The moduli are Voigt's averages, an upper bound. Neighbours are counted within 0.4 Å of the sum of their covalent radii but not across four-membered rings, and their means are over the atoms. The mean bond length averages each kind of bond's median. The formation energy is from the elements' crystals and molecules, whose runs had their own cutoff and k-meshes, with no correction. The electrons' responses are plain r²SCAN's. The spectrum is of independent electrons on a finer mesh, with the empty bands raised by HSE06's shift. Tauc's line is fitted where α is 100,000 to 400,000 per cm. The index is at 1550 nm, from that spectrum alone. The index leaves out the defects' absorption, below the Tauc gap or under 0.25 eV in r²SCAN. A nearly gapless cell's index can be a fifth from the others'.", "check_against_measurements": {"summary": "Against measurements on chalcogenide films and glasses, this method's mean error, and its root-mean-square error in a change, were: density 3% low and 4% (32 cases, and 1 with no value); Young's modulus 14% low and 20% (32 cases); index 7% high and 11% (18 cases); dielectric constant κ 4% high and 24% (8 cases, and 2 with no value); Tauc gap 22% low and 29% (27 cases). Over amorphous materials of all sorts, they were 1% high and 2% for 50 bond lengths, and 1% high and 13% for 53 coordination numbers. Between like materials the Tauc gap did no better than predicting no change. There were too few cases to judge dielectric constant κ. No formation energy or thermal conductivity was compared.", "properties": {"density": {"bar": "met", "least_change_taken_as_resolved": "10%"}, "Young's modulus": {"bar": "missed, with an error in a change of 20%, against a bar of 13% and 44% for predicting no change", "least_change_taken_as_resolved": "22%"}, "refractive index": {"bar": "missed, with an error in a change of 11%, against a bar of 3.5% and 22% for predicting no change", "least_change_taken_as_resolved": "13%"}, "mean bond length": {"bar": "missed, with an error in a change of 2.7% among films, against a bar of 2% and 22% for predicting no change", "least_change_taken_as_resolved": "4%"}, "mean coordination number": {"bar": "missed, with an error in a change of 13% (15% among films), against a bar of 10% and 69% for predicting no change", "least_change_taken_as_resolved": "17%"}}, "failed": {"Tauc gap, between like materials": "an error in a change of 29%, against a bar of 9% and 24% for predicting no change"}}, "atoms_in_the_cell": {"Ge": 12, "In": 16, "Te": 72}, "density_g_per_cm3": 5.647, "youngs_modulus_gpa": 19.429, "mean_coordination": 2.86, "mean_bond_length_angstrom": 2.801, "formation_energy_ev_per_atom": -0.077, "static_dielectric_constant": 33.86, "refractive_index": 4.475, "tauc_gap_ev": 0.598, "bulk_modulus_gpa": 17.952, "shear_modulus_gpa": 7.361, "electronic_dielectric_constant": 15.846, "hse06_gap_between_levels_at_gamma_ev": 0.749, "failures": [], "structure_from_the_learned_potential": {"cubic_cell_side_angstrom": 14.976, "positions_angstrom": {"Ge": [[6.766, 12.455, 13.648], [0.421, 6.726, 14.336], [9.594, 0.536, 5.89], [13.278, 14.122, 0.557], [6.133, 2.207, 6.068], [14.005, 8.052, 6.327], [9.793, 13.969, 1.112], [6.907, 4.237, 1.927], [7.868, 14.528, 9.562], [12.78, 1.284, 3.716], [8.261, 3.771, 13.709], [4.162, 5.282, 5.333]], "In": [[1.124, 11.322, 14.158], [14.238, 3.061, 0.448], [14.33, 1.891, 11.24], [13.056, 7.545, 10.217], [4.971, 11.349, 1.611], [3.41, 4.12, 0.174], [2.289, 9.454, 4.706], [9.885, 9.201, 4.651], [11.141, 6.047, 7.116], [12.189, 5.894, 3.207], [4.492, 12.581, 7.744], [1.806, 8.684, 9.433], [13.672, 0.193, 7.872], [8.603, 9.006, 9.459], [12.637, 13.413, 11.94], [3.982, 9.137, 13.09]], "Te": [[11.872, 3.163, 2.026], [11.879, 8.718, 7.898], [6.198, 9.912, 10.648], [13.667, 11.647, 9.745], [12.667, 8.232, 1.762], [10.924, 5.823, 11.191], [0.518, 0.556, 0.668], [9.732, 6.341, 4.627], [5.056, 10.023, 4.119], [0.173, 6.463, 8.694], [8.346, 0.677, 3.643], [13.739, 5.483, 5.453], [6.065, 6.343, 3.873], [6.755, 6.921, 7.121], [5.2, 4.325, 7.555], [2.897, 11.61, 12.0], [13.544, 3.936, 12.893], [4.562, 2.605, 2.355], [2.671, 3.506, 4.186], [3.289, 2.101, 13.256], [8.274, 0.321, 12.056], [1.208, 3.092, 9.511], [1.0, 5.132, 1.428], [10.113, 11.272, 0.665], [4.936, 3.167, 11.293], [14.751, 9.637, 11.411], [5.464, 13.743, 10.097], [9.478, 5.387, 0.342], [3.49, 7.111, 11.229], [2.543, 7.071, 6.199], [5.218, 6.251, 14.808], [13.377, 11.686, 14.484], [4.469, 9.791, 8.503], [6.503, 5.276, 12.393], [9.811, 12.301, 11.97], [9.626, 2.786, 11.71], [2.332, 12.424, 1.535], [4.019, 7.51, 2.385], [12.894, 7.322, 14.039], [10.195, 12.956, 6.024], [4.272, 13.41, 13.771], [12.031, 0.68, 10.084], [12.607, 9.714, 4.424], [8.431, 10.69, 2.759], [0.446, 14.539, 12.348], [9.526, 7.549, 13.445], [6.466, 13.674, 1.132], [12.054, 13.81, 2.87], [11.453, 0.275, 14.126], [12.047, 4.196, 8.987], [9.648, 12.639, 9.089], [1.923, 12.966, 6.634], [7.204, 1.948, 0.171], [6.143, 12.502, 5.376], [8.184, 1.65, 7.91], [0.537, 10.961, 3.135], [12.952, 12.816, 6.534], [1.92, 8.733, 0.125], [8.687, 6.198, 9.057], [8.444, 3.409, 4.123], [0.316, 0.854, 4.146], [0.331, 2.122, 6.711], [0.96, 13.749, 9.603], [1.229, 5.533, 12.168], [3.926, 0.618, 6.687], [6.257, 9.839, 14.586], [0.84, 10.343, 7.077], [4.565, 14.421, 4.132], [10.572, 9.651, 11.389], [7.982, 9.664, 6.753], [11.739, 2.001, 6.032], [3.074, 0.999, 9.662]]}}, "structure_relaxed_by_dft": {"cubic_cell_side_angstrom": 15.18, "positions_angstrom": {"Ge": [[6.718, 12.434, 13.583], [0.2, 6.854, 14.58], [9.881, 0.549, 5.679], [13.242, 14.33, 0.634], [6.266, 2.321, 6.102], [14.556, 7.999, 6.454], [9.876, 13.779, 1.466], [6.715, 4.204, 2.033], [8.046, 14.772, 9.512], [13.025, 1.355, 3.754], [8.225, 3.785, 13.902], [4.351, 5.641, 5.476]], "In": [[1.1, 11.457, 14.552], [14.293, 3.152, 0.468], [14.442, 1.958, 11.495], [13.321, 7.599, 10.262], [5.132, 11.593, 1.607], [3.204, 4.241, 0.255], [2.383, 10.135, 5.029], [10.199, 9.234, 4.754], [11.483, 6.129, 7.152], [12.398, 5.969, 3.293], [4.69, 12.478, 7.755], [1.796, 8.852, 9.519], [14.002, 0.012, 8.084], [8.733, 9.12, 9.62], [12.769, 13.565, 12.133], [3.806, 9.124, 13.462]], "Te": [[11.955, 3.242, 2.083], [12.275, 8.785, 7.891], [6.302, 10.023, 10.805], [13.835, 11.727, 10.093], [12.825, 8.362, 1.864], [11.201, 5.813, 11.154], [0.258, 0.571, 0.532], [9.934, 6.384, 4.737], [5.173, 10.286, 4.153], [0.298, 6.512, 8.759], [8.818, 0.824, 3.283], [13.962, 5.416, 5.512], [6.213, 6.584, 3.865], [7.03, 7.208, 7.151], [5.547, 4.565, 7.569], [2.802, 11.641, 12.27], [13.604, 4.035, 13.12], [4.347, 2.728, 2.5], [2.716, 3.965, 4.384], [3.105, 2.129, 13.657], [8.247, 0.335, 12.053], [1.101, 3.118, 9.698], [0.814, 5.229, 1.498], [10.35, 11.186, 0.894], [4.783, 3.072, 11.655], [14.941, 9.671, 11.617], [5.609, 14.019, 9.902], [9.509, 5.447, 0.232], [3.381, 7.236, 11.432], [2.713, 7.517, 6.269], [5.08, 6.32, 15.107], [13.521, 11.94, 14.698], [4.638, 9.762, 8.613], [6.352, 5.198, 12.624], [9.936, 12.463, 12.063], [9.643, 2.769, 11.933], [2.492, 12.756, 1.519], [4.049, 7.639, 2.439], [12.845, 7.371, 14.29], [10.45, 13.168, 6.117], [4.277, 13.538, 13.725], [12.24, 0.629, 10.235], [12.889, 9.845, 4.462], [8.539, 10.159, 2.668], [0.396, 14.744, 12.499], [9.679, 7.59, 13.553], [6.81, 13.732, 0.849], [12.394, 13.954, 3.077], [11.166, 0.027, 14.553], [12.225, 4.175, 9.047], [9.855, 12.845, 9.198], [2.293, 13.407, 6.657], [7.177, 1.975, 0.209], [6.446, 12.658, 5.405], [8.48, 1.622, 7.77], [0.659, 11.369, 3.189], [13.206, 12.876, 6.642], [1.76, 8.829, 0.299], [8.972, 6.352, 9.114], [8.166, 3.386, 4.323], [0.397, 1.086, 4.159], [0.311, 2.064, 6.821], [1.035, 13.931, 9.817], [1.114, 5.694, 12.392], [3.821, 0.629, 6.351], [6.185, 9.922, 14.753], [0.835, 10.659, 7.385], [5.129, 14.791, 4.125], [10.727, 9.817, 11.513], [8.312, 9.873, 6.871], [11.993, 1.98, 6.11], [2.93, 1.024, 9.742]]}}, "run_times": ["melt and quench on a learned NEP in LAMMPS, and an anneal on PET-MAD-S 1.6, 6 runs (100 atoms): 960 to 1,313 s each on 4 vCPUs (AMD EPYC).", "r²SCAN+rVV10 relaxation in VASP, 6 runs (100 atoms): 954 to 2,750 s each on 16 vCPUs (AMD EPYC).", "r²SCAN response to a field in VASP, 3 runs (100 atoms): 1,916 to 4,099 s each on 16 vCPUs (AMD EPYC, Intel Xeon).", "r²SCAN+rVV10 force constants in VASP, 3 runs (100 atoms): 589 to 774 s each on 16 vCPUs (AMD EPYC).", "r²SCAN+rVV10 elastic constants in VASP, 6 runs (100 atoms): 1,009 to 2,078 s each on 16 vCPUs (AMD EPYC).", "HSE06 levels in VASP, 4 runs (100 atoms): 193 to 255 s each on 16 vCPUs (AMD EPYC).", "r²SCAN optical spectrum in VASP, 4 runs (100 atoms): 494 to 1,136 s each on 16 vCPUs (AMD EPYC, Intel Xeon).", "r²SCAN response to a field in VASP, with no result: 8,028 s on 16 vCPUs (AMD EPYC)."]}